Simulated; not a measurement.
{"formula": "CsCuCm2S4", "space_group": "Cmcm", "property": "relaxed structure and formation energy", "method": {"name": "r²SCAN+rVV10", "program": "dft", "known_error": "On compounds of Pa to Cm in our tests, with or without rVV10, it missed over 50 measured formation enthalpies by 0.07 to 0.08 eV per atom and 147 volumes by 2.2% on average."}, "notes": ["DFT took every step of the relaxation. No distortion of lower symmetry was looked for, except any that an order of spins or orbitals brings, so the crystal may be unstable against one.", "The values with spin–orbit coupling rest on a further run, with no atom moved and the spins started along c. All the others leave it out. With Pa to Cm we haven't tested the coupling's effect on the formation energy against measurement, and it can differ much between functionals and between programs.", "The hull is built from a list of measured and predicted phases of these elements, in the same method. Most of those were relaxed by a learned potential and then loosely by DFT, which in a few left the potential's cell as it was.", "In our tests the cohesive energies of 22 transition metals missed by 0.4 eV per atom on average, and a compound carries its elements' errors in proportion.", "In our tests the cohesive energies of Th to Cm missed by up to 1 eV per atom.", "The density takes Cm's mass number as 247.", "A label such as S1 counts that element's sites, in the structure's order.", "Our list of phases has no other structure of this formula, so none was compared.", "Nearly all the compounds of Cm from which the hull is built are copies of like elements' compounds, so a missing competing phase is likelier than usual.", "Curium has no stable isotope, so this crystal is radioactive.", "The gap in r²SCAN+rVV10 is typically 20 to 30% too narrow, by our tests.", "r²SCAN+rVV10 can choose the wrong magnetic order, or give one to a crystal that really has none."], "structure": {"cell": {"a": 4.04, "b": 14.187, "c": 13.916}, "sites": [["Cs", "4c", 0, 0.1038, 0.25], ["Cu", "4c", 0, 0.831, 0.25], ["Cm", "8f", 0, 0.366, 0.0599], ["S", "4a", 0, 0, 0], ["S", "4c", 0, 0.4158, 0.25], ["S", "8f", 0, 0.2573, 0.6087]], "relaxed_in": "r²SCAN+rVV10", "before_relaxation": {"source": "a guess, made by putting other elements into another crystal's structure, with its cell estimated from like compounds, by learned potentials and a fit to DFT's volumes", "space_group": "Cmcm", "cell": {"a": 4.082, "b": 14.306, "c": 13.973}, "sites": [["Cs", "4c", 0, 0.1049, 0.25], ["Cu", "4c", 0, 0.8329, 0.25], ["Cm", "8f", 0, 0.3658, 0.0607], ["S", "4a", 0, 0, 0], ["S", "4c", 0, 0.4174, 0.25], ["S", "8f", 0, 0.2561, 0.6083]]}}, "values": {"formation_energy_eV_per_atom": -1.832, "energy_above_hull_meV_per_atom": 0, "cohesive_energy_eV_per_atom": 5.02, "band_gap_eV": 1.26, "gap_is_direct": false, "least_direct_gap_eV": 1.29, "density_g_per_cm3": 6.82, "volume_Å3_per_atom": 24.93, "magnetic_order": "antiferromagnetic", "kind_of_order_is_decided_in_this_method": true, "net_moment_μB_per_formula_unit": 0.0, "formation_energy_with_spin_orbit_eV_per_atom": -1.814, "band_gap_with_spin_orbit_eV": 1.23, "dimensions_of_bonding": 3, "is_polar": false, "nearest_neighbours_Å": {"Cu–S": 2.33, "Cm–S": 2.74, "Cs–S": 3.35}, "neighbours": {"Cs": "8 S (2 at 3.35, 4 at 3.44 and 2 at 3.78 Å) [1 more S at 4.43 Å]", "Cu": "4 S (2 at 2.33 and 2 at 2.35 Å) [CuS₄ tetrahedron, angles 106 to 118°]", "Cm": "6 S at 2.74 to 2.90 Å [CmS₆ octahedron, angles 82 to 97°]", "S1": "4 Cm at 2.90 Å and 2 Cs at 3.78 Å", "S2": "2 Cu at 2.35 Å (118° apart), 2 Cm at 2.74 Å and 2 Cs at 3.35 Å", "S3": "1 Cu at 2.33 Å, 3 Cm (2 at 2.76 and 1 at 2.81 Å) and 2 Cs at 3.44 Å"}, "shortest_distances_of_other_pairs_Å": {"Cu–Cm": 3.37, "Cs–Cu": 3.8}, "lowest_mixture_of_other_formulas": [{"formula": "CsCmS2", "space_group": "P6_3/mmc", "share_of_atoms": 0.5, "formation_energy_eV_per_atom": -2.062, "structure_is_by_analogy": true}, {"formula": "CuCmS2", "space_group": "P2_1/c", "share_of_atoms": 0.5, "formation_energy_eV_per_atom": -1.553, "structure_is_by_analogy": true}], "energy_above_that_mixture_meV_per_atom": -24}, "notes_on_the_results": {"notes": ["Through its 4 S, Cu shares edges with 4 Cm, and corners with 2 Cu (Cu–S–Cu 118°) and 2 Cm. Through its 6 S, Cm shares edges with 2 Cu and 5 Cm, and corners with 1 Cu and 3 Cm (Cm–S–Cm 150 to 180°). That count leaves out Cs.", "The formation energy is relative to bcc Cs, fcc Cu, antiferromagnetic distorted double hcp Cm and orthorhombic S₈.", "The relaxed crystal is itself among the listed phases, one built by analogy with a form of CsSm₂CuS₄.", "The band gap is indirect, from a point near k = (0, 1, 0.44) to the zone-boundary point k = (0, 1, 0). At their nearest, the two edges' k-points lie 0.20 Å⁻¹ apart. The least direct gap lies at the zone-boundary point k = (0, 1, 0). Here k is in the reciprocal axes of the conventional cell."]}, "run_times": {"relaxation_and_ground_state": ["r²SCAN+rVV10 single point (16 atoms, 24 k-points, spin-polarised): 2.0 min on 4 vCPUs (Intel Xeon).", "r²SCAN+rVV10 single point, 16 runs (spin-polarised): from 27 s (16 atoms, 80 k-points, light settings) to 2.3 min (32 atoms, 40 k-points, light settings) on 16 vCPUs, summing to 21 min.", "r²SCAN+rVV10 relaxation, 2 runs (16 atoms, spin-polarised): 78 s (80 k-points, 2 steps) and 2.4 min (24 k-points, 6 steps) on 16 vCPUs (Intel Xeon).", "r²SCAN+rVV10 single point with band energies, 4 runs (16 atoms, spin-polarised): from 50 s (20 k-points, bands at 10 k-points) to 2.2 min (96 k-points, bands at 19 k-points) on 16 vCPUs (Intel Xeon), summing to 7.2 min.", "r²SCAN+rVV10+SOC single point with band energies (16 atoms, 20 k-points, bands at 10 k-points): 3.3 min on 16 vCPUs (Intel Xeon).", "Together these used 9.5 vCPU-hours."]}}